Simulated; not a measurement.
{"formula": "Ag2S", "space_group": "P4/nmm", "property": "effective masses", "method": {"name": "r²SCAN+rVV10 without spin–orbit coupling or phonons, as the bare bands' conductivity masses, averaged over each edge's carriers at 300 K", "program": "The DFT code and BoltzTraP2 26.3.1"}, "notes": ["A carrier's mass is the harmonic mean over directions.", "The distance to the next band is the least at one k-point, among the states within 0.1 eV of the edge.", "Spin–orbit coupling splits a degenerate valence top, and can make the holes' density-of-states mass lighter.", "The remaining notes are on the crystal's structure and ground state.", "r²SCAN+rVV10 puts Cu's and Ag's filled d levels too high, so such a compound's gap is typically 0.6 to 1.1 eV too narrow, and can close."], "caution": "Some of these results are doubtful; see the notes after them.", "values": {"electron_mass_mₑ": 0.19, "electron_masses_by_direction_mₑ": {"in the ab plane": 0.14, "along c": 0.81}, "electron_density_of_states_mass_mₑ": 0.24, "effective_density_of_conduction_states_at_300_K_per_cm3": 3e+18, "conduction_bottom_at": "Γ", "distance_to_the_next_conduction_band_eV": 1.04, "hole_mass_mₑ": 0.43, "hole_masses_by_direction_mₑ": {"in the ab plane": 0.4, "along c": 0.51}, "hole_density_of_states_mass_mₑ": 0.75, "effective_density_of_valence_states_at_300_K_per_cm3": 1.6e+19, "valence_top_at": "Z", "distance_to_the_next_valence_band_eV": 0.0}, "measured": ["Measured on Ag2S (β): electron mass 0.23 m_e.", "Measured on Ag2S (P21/c): electron mass 0.45 m_e.", "Measured on Ag2S (P21/c): electron mass 0.2 m_e (300 K).", "Measured on Ag2S (α, monoclinic, P21/c): hole mass 7.8 m_e (density-of-states).", "Measured on Ag2S (β): hole mass 0.23 m_e.", "Measured on Ag2S (α, acanthite, P21/c): hole mass 1.096 m_e (polycrystal)."], "structure": {"origin_choice": 2, "cell": {"a": 5.768, "c": 3.883}, "sites": [["Ag", "4d", 0, 0, 0], ["S", "2c", 0.25, 0.25, 0.3456]], "relaxed_in": "r²SCAN+rVV10", "starting_structure": "a calculated one from the Alexandria database"}, "ground_state": {"method": "r²SCAN+rVV10", "program": "dft", "energy_above_hull_meV_per_atom": 34, "magnetic_order": "none"}, "notes_on_the_results": {"notes": ["Two bands meet at the valence top, to within 5 meV.", "The gap of these bands, 0.35 eV, is well under HSE06's with spin–orbit coupling, 0.78, so a light band's mass is probably too light.", "The remaining notes are on the crystal's structure and ground state.", "The crystal's relaxation began in space group P2_1/m with 6 atoms in the primitive cell, and ended within 0.03 Å of the higher symmetry of space group P4/nmm.", "The crystal lies 34 meV per atom above another structure of this formula, one from the Materials Project in space group Cmcm."], "on_the_method": {"known_error": "These bands' gap is far from HSE06's, which our tests don't cover, and a light band's mass can then be off by a factor of two or more."}}, "run_times": {"this_property": ["r²SCAN+rVV10 single point with band energies (6 atoms, 160 k-points, bands at 123 k-points): 16 s on 4 vCPUs (Intel Xeon).", "r²SCAN+rVV10 single point with band energies, 4 runs (6 atoms, 160 k-points): from 6 s (bands at 260 k-points) to 7 s (bands at 320 k-points) on 16 vCPUs, summing to 27 s.", "BoltzTraP2, band interpolation and Boltzmann transport (6 atoms, 3 bands, 493 irreducible k-points): 6 s on 4 vCPUs (AMD EPYC).", "Together these used 8.7 vCPU-minutes."]}}